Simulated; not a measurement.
{"material": "amorphous Sc₂O₃", "defect": "Ga in place of Sc", "method": "These results are calculated by density functional theory, in the hybrid HSE06 unless a key names another functional. The film is modelled by 6 periodic cells, with no surface, which were chosen from 11 for a low energy and a wide gap. First the learned potential PET-MAD-S 1.6 quenched them from the melt at about 300 K/ps, with springs to keep hot anions from pairing. r²SCAN then aged each by keeping whichever of over 100 local disturbances lowered it, and r²SCAN+rVV10 relaxed it to zero stress. Plain r²SCAN then relaxed its atoms once more. Each site is a random Sc atom of a cell. The film only relaxes about the defect, and isn't melted or annealed with it, so an impurity that was there during growth may be bonded otherwise. Our plane-wave PAW DFT code relaxed each charge at fixed volume and spin, first in r²SCAN (500 eV) from distorted starts and from the neighbouring charges' structures, and then in HSE06 (450 eV) from the best of those, at Γ. Spin–orbit coupling and zero-point motion are left out. Charged cells have Kumagai and Oba's correction, and vertical levels that of Gake et al., both in our own code, with the film's dielectric constants from perturbation theory in r²SCAN, at Γ in one to three of its cells.", "known_error": "In our tests, mostly on vacancies, H and main-group guests in oxides and nitrides, a site's thermodynamic level in HSE06 moved by 0.05 eV in VASP at the same structures (root mean square), by 0.2 in a cell four times as large, and by 0.2 with 60% more starts, which moved a mean of six sites by 0.1. Most hardly moved, and a few by 1 eV or more. Those starts moved HSE06's vertical levels by 0.4 eV, and formation energies in both HSE06 and r²SCAN by 0.2, apart from two sites in Si₃N₄. Where we compared them, HSE06's gaps of such cells lay from about 1.5 eV under measured ones (SiO₂ and AlN) to about 1 over (Nb₂O₅), so whether a level near an edge is in a real film's gap isn't settled.", "check_against_measurements": "In HSE06, eleven vertical levels in amorphous oxides were 0.9 eV from measured absorption, photoemission and detrapping energies (root mean square), which misses our bar of 0.6, though an absorption also has the attraction that these leave out. The error in a change was 1.2 eV, against 2.1 for predicting none. HSE06's thermodynamic levels in two silicate glasses failed against redox potentials in melts: under 80% of pairs were in order, and changes were worse than predicting none. A melt compensates each charge and these cells don't, and the errors follow the defect's charge, by about 1 eV for each unit.", "definitions": "A level is the Fermi level at which two relaxed charges are equal in energy, whatever barrier lies between them. A vertical level keeps the atoms of its first charge, and has no attraction between electron and hole. Each method's edges are its own highest filled and lowest empty levels of the same cell with nothing added. They can be tail states, and they and the film's own traps can lie on the miscoordinated atoms that a fast quench leaves. U is the level at which a charge gains an electron less that at which it loses one. It is given only at sites where every carrier is on or beside the defect, and the spin on the Ga changes in both steps with no bond between anions made or broken, so its mean needn't be the difference of the mean levels. A carrier counts as spread if under about half of it lies in a sphere of 15 atoms' volume. So small a cell can't hold a shallow, hydrogen-like state. A state with no unpaired electron is spin-restricted. Each method has its own state of each charge, which is the lowest that it found, except that one with a spread carrier has to be 0.7 eV lower to count, and one with a carrier trapped elsewhere 0.5 eV. Charges that weren't tried can be lower, as the film itself can trap further carriers. A bond is any contact within 0.45 Å of the covalent radii's sum that no third atom bridges at over 80°. Formation energies have the Fermi level at the method's own valence edge, and exchange atoms with α-Ga and hcp Sc. They leave out what the glass itself gained, where undoing the defect shows a gain. If the Ga held all the change, its formal valence would be the charge plus 3. An atom's spin or share is that in its Voronoi cell.", "charges_tried": ["+1", "0", "−1", "−2"], "site": "3 of 6", "place_angstrom": [-0.04, 2.64, 2.84], "bonds_of_the_Sc_that_was_there_in_r2scan": "O at 2.06, O at 2.11, O at 2.13, O at 2.14, O at 2.16, O at 2.17 Å", "the_host_cells_atoms_by_number_of_bonds_in_r2scan": {"O": {"3": 7, "4": 50, "5": 6}, "Sc": {"5": 7, "6": 29, "7": 6}}, "structure_before_relaxing_made_from_the_r2scan_host": {"lattice_angstrom": [[10.972, 0.239, -0.041], [0.236, 10.695, 0.01], [-0.048, 0.009, 10.808]], "positions_angstrom": {"O1": [4.18, 3.76, 8.28], "O2": [5.96, 6.38, 5.42], "O3": [0.23, 6.99, 4.33], "O4": [0.62, 2.57, 6.99], "O5": [9.85, 4.39, 8.11], "O6": [0.27, 7.98, 7.55], "O7": [0.22, 4.17, 4.36], "O8": [7.71, 6.17, 3.17], "O9": [1.71, 3.65, 9.35], "O10": [9.76, 1.34, 1.84], "O11": [8.09, -0.69, 7.94], "O12": [7.61, 0.47, 4.57], "O13": [7.88, 9.4, 2.67], "O14": [1.5, 1.31, 2.19], "O15": [1.94, 10.64, 6.9], "O16": [4.22, 0.92, 4.02], "O17": [9.3, 4.05, 2.15], "O18": [-0.25, 9.26, 2.39], "O19": [7.07, 4.14, 0.46], "O20": [6.58, 1.28, 6.84], "O21": [6.93, 5.18, 7.94], "O22": [2.82, 6.62, 3.83], "O23": [0.93, 1.33, 10.35], "O24": [1.37, 5.54, 7.01], "O25": [4.03, 7.01, 0.28], "O26": [11.72, 9.63, -0.66], "O27": [4.0, 6.42, 8.24], "O28": [6.54, 8.11, 7.61], "O29": [1.69, 6.77, 1.56], "O30": [8.19, 8.28, 5.46], "O31": [10.54, 9.99, 5.22], "O32": [5.22, 7.27, 2.76], "O33": [5.82, 3.65, 5.78], "O34": [2.28, 9.43, 1.46], "O35": [6.67, 1.41, 1.3], "O36": [9.64, 6.09, 6.08], "O37": [5.17, 10.01, 1.73], "O38": [3.79, 4.3, 0.58], "O39": [10.69, 11.37, 8.3], "O40": [10.3, 1.82, 4.45], "O41": [3.21, 4.38, 5.56], "O42": [4.7, 4.45, 3.07], "O43": [3.5, 8.24, 6.4], "O44": [3.96, 1.74, 12.04], "O45": [5.71, 9.26, 9.97], "O46": [1.3, 6.37, 9.72], "O47": [8.92, 2.56, 9.82], "O48": [8.96, 7.36, 8.43], "O49": [3.56, 0.89, 9.41], "O50": [3.49, 1.9, 6.35], "O51": [9.5, 5.49, 10.38], "O52": [1.06, 3.85, 1.47], "O53": [8.34, 4.19, 4.85], "O54": [7.43, 7.45, 0.47], "O55": [6.28, 1.52, 9.4], "O56": [2.64, -1.31, 4.02], "O57": [9.92, 6.72, 1.88], "O58": [9.0, 9.52, 10.46], "O59": [2.86, 8.79, 9.02], "O60": [5.72, 9.3, 4.69], "O61": [5.0, 10.31, 7.2], "O62": [8.97, 2.26, 6.78], "O63": [6.28, 2.6, 3.51], "Sc64": [11.25, 5.75, 11.49], "Sc65": [3.24, 5.11, 9.64], "Sc66": [3.38, 10.79, 2.51], "Sc67": [5.12, 5.11, 7.04], "Sc68": [10.87, 2.71, 8.92], "Sc69": [2.15, 8.03, 10.79], "Sc70": [1.43, 8.18, 3.07], "Sc71": [5.54, 8.17, 0.94], "Sc72": [7.47, 2.34, 5.36], "Sc73": [6.38, 11.13, 3.12], "Sc74": [3.35, -0.17, 5.74], "Sc75": [2.03, 10.66, 8.92], "Sc76": [9.13, 8.59, 1.39], "Sc77": [4.24, 7.82, 4.6], "Sc78": [8.17, 4.42, 9.31], "Sc79": [10.2, 9.48, 8.8], "Sc80": [10.64, 6.22, 8.31], "Sc81": [-0.76, 7.9, 5.8], "Sc82": [5.21, 0.51, -0.06], "Sc83": [6.48, 4.84, 4.14], "Sc84": [7.56, 8.52, 9.39], "Sc85": [4.33, 2.88, 4.68], "Sc86": [2.22, 7.37, 7.64], "Sc87": [1.61, 5.48, 4.97], "Sc88": [9.98, 3.91, 6.11], "Sc89": [9.64, 5.66, 3.78], "Sc90": [8.02, 1.26, 8.33], "Sc91": [7.74, 6.69, 6.81], "Sc92": [9.41, 0.14, 3.63], "Sc93": [11.11, 11.64, 6.27], "Sc94": [8.35, 2.48, 0.98], "Sc95": [6.69, -0.76, 6.32], "Sc96": [8.23, 5.66, 1.2], "Sc97": [5.38, 3.2, 1.54], "Sc98": [2.4, 3.46, 7.21], "Sc99": [3.68, 5.93, 2.04], "Sc100": [4.72, 8.59, 8.21], "Sc101": [2.25, 2.61, 11.27], "Sc102": [7.01, 8.0, 3.85], "Sc103": [4.85, 1.64, 7.94], "Sc104": [0.61, 10.67, 1.03], "Ga105": [-0.04, 2.64, 2.84]}}, "gap_in_hse06_ev": 5.31, "gap_in_r2scan_ev": 3.99, "levels": [{"charges": "+1/0", "above_valence_edge_in_hse06_ev": 0.81, "below_conduction_edge_in_hse06_ev": 4.5, "above_valence_edge_in_r2scan_ev": 0.15, "notes_on_hse06": ["Here the spin changes on the atoms beside the Ga, and hardly on the Ga itself."]}, {"charges": "0/−1", "above_valence_edge_in_hse06_ev": 4.75, "below_conduction_edge_in_hse06_ev": 0.56, "above_valence_edge_in_r2scan_ev": 3.8, "notes_on_hse06": ["Here a carrier lies mainly on the film's atoms beyond the defect's first neighbours at charge −1, in a trap that the film has anyway or that the defect made."]}, {"charges": "−1/−2", "above_valence_edge_in_hse06_ev": 3.62, "below_conduction_edge_in_hse06_ev": 1.69, "above_valence_edge_in_r2scan_ev": 2.84, "notes_on_hse06": ["Here a carrier lies mainly on the film's atoms beyond the defect's first neighbours at charge −1, in a trap that the film has anyway or that the defect made."]}, {"charges": "0/−2", "above_valence_edge_in_hse06_ev": 4.19, "below_conduction_edge_in_hse06_ev": 1.12, "above_valence_edge_in_r2scan_ev": 3.32}], "vertical_levels": [{"from_charge": "+1", "to_charge": "0", "above_valence_edge_in_hse06_ev": 2.22, "below_conduction_edge_in_hse06_ev": 3.09}, {"from_charge": "−2", "to_charge": "−1", "above_valence_edge_in_hse06_ev": 1.56, "below_conduction_edge_in_hse06_ev": 3.75}], "states_in_hse06": [{"charge": "+1", "unpaired_electrons": 1, "carriers": "on or beside the defect", "lowest_of_the_charges_tried_at_fermi_levels": "below 0.81 eV", "formation_energy_in_r2scan_ev": 4.98, "correction_included_in_hse06_ev": 0.04, "bonds_of_the_added_Ga": "O at 1.88, O at 1.95, O at 2.00, O at 2.15, O at 2.16, O at 2.17 Å", "atoms_with_most_spin": [{"atom": "O17", "spin": 0.79, "from_the_added_atom_angstrom": 2.2, "bonds": "Ga at 2.15, Sc at 2.29, Sc at 2.33, Sc at 2.40 Å"}, {"atom": "O53", "spin": 0.15, "from_the_added_atom_angstrom": 3.5, "bonds": "Sc at 2.12, Sc at 2.13, Sc at 2.13, Sc at 2.22 Å"}], "other_minima": [{"uncorrected_energy_over_this_in_hse06_ev": 0.27, "unpaired_electrons": 1}], "unpaired_electrons_tried_in_either_method": [1], "starts": {"HSE06": 4, "r²SCAN": 9}, "largest_force_ev_per_angstrom": 0.035, "relaxed_positions_of_atoms_that_moved_over_0.15_angstrom": {"O17": [9.27, 3.99, 2.34], "O38": [3.64, 4.32, 0.64], "O40": [10.44, 1.84, 4.36], "O51": [9.46, 5.37, 10.5], "O52": [0.76, 3.75, 1.52], "O53": [8.39, 4.12, 4.69], "Sc94": [8.28, 2.37, 0.89]}}, {"charge": "0", "unpaired_electrons": 0, "lowest_of_the_charges_tried_at_fermi_levels": "above 0.81 eV and below 4.19 eV", "formation_energy_in_r2scan_ev": 5.13, "bonds_of_the_added_Ga": "O at 1.92, O at 1.96, O at 2.05, O at 2.13, O at 2.14, O at 2.17 Å", "unpaired_electrons_tried_in_either_method": [0], "starts": {"HSE06": 1, "r²SCAN": 9}, "largest_force_ev_per_angstrom": 0.02, "relaxed_positions_of_atoms_that_moved_over_0.15_angstrom": {"O40": [10.41, 1.86, 4.33], "O41": [3.1, 4.28, 5.45], "O52": [0.89, 3.77, 1.54]}}, {"charge": "−1", "unpaired_electrons": 1, "carriers": "some trapped elsewhere in the film", "formation_energy_in_r2scan_ev": 8.93, "correction_included_in_hse06_ev": 0.14, "bonds_of_the_added_Ga": "O at 1.91, O at 1.95, O at 2.04, O at 2.12, O at 2.16, O at 2.22 Å", "atoms_with_most_spin": [{"atom": "Sc83", "spin": 0.27, "from_the_added_atom_angstrom": 5.0, "bonds": "O at 2.08, O at 2.14, O at 2.14, O at 2.17, O at 2.21, O at 2.34 Å"}, {"atom": "Sc97", "spin": 0.19, "from_the_added_atom_angstrom": 5.6, "bonds": "O at 2.10, O at 2.13, O at 2.21, O at 2.22, O at 2.24, O at 2.27 Å"}, {"atom": "Sc96", "spin": 0.19, "from_the_added_atom_angstrom": 4.1, "bonds": "O at 2.07, O at 2.11, O at 2.12, O at 2.14, O at 2.16, O at 2.22 Å"}], "other_minima": [{"uncorrected_energy_over_this_in_hse06_ev": 0.53, "unpaired_electrons": 1, "carriers": "on or beside the defect"}, {"uncorrected_energy_over_this_in_hse06_ev": 0.64, "unpaired_electrons": 1, "carriers": "on or beside the defect"}], "unpaired_electrons_tried_in_either_method": [1], "starts": {"HSE06": 3, "r²SCAN": 13}, "largest_force_ev_per_angstrom": 0.022, "relaxed_positions_of_atoms_that_moved_over_0.15_angstrom": {"O19": [7.12, 4.08, 0.28], "O40": [10.45, 1.84, 4.29], "O42": [4.51, 4.39, 3.13], "O52": [0.91, 3.75, 1.53]}}, {"charge": "−2", "unpaired_electrons": 0, "carriers": "on or beside the defect", "lowest_of_the_charges_tried_at_fermi_levels": "above 4.19 eV", "formation_energy_in_r2scan_ev": 11.77, "correction_included_in_hse06_ev": 0.35, "bonds_of_the_added_Ga": "O at 1.94, O at 1.94, Sc at 3.07 Å", "unpaired_electrons_tried_in_either_method": [0, 2], "starts": {"HSE06": 1, "r²SCAN": 19}, "largest_force_ev_per_angstrom": 0.018, "relaxed_positions_of_atoms_that_moved_over_0.15_angstrom": {"O5": [10.12, 4.39, 8.2], "O10": [9.59, 1.15, 1.92], "O14": [1.49, 1.22, 2.32], "O17": [9.26, 4.18, 1.98], "O31": [10.7, 9.96, 5.12], "O36": [9.64, 6.13, 6.33], "O40": [9.66, 1.83, 5.07], "O41": [3.35, 4.51, 5.7], "O48": [8.99, 7.52, 8.5], "O52": [1.21, 3.79, 1.33], "O62": [8.43, 2.91, 7.28], "Sc78": [8.26, 4.26, 9.05], "Sc89": [9.6, 5.36, 3.53], "Sc96": [8.16, 5.68, 1.03], "Sc101": [2.42, 2.55, 10.98], "Ga105": [1.65, 3.01, 3.05]}}]}